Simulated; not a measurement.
{"property": "migration barrier of a dopant or an impurity", "host": "HfO2", "host_structure": "polar orthorhombic", "guest": "P", "defect": "interstitial P", "charge": 5, "unpaired_electrons": 0, "choice_of_charge": "A rough first look in r²SCAN tried the charges +5, +3, +1 and −1. This one was taken as the lowest of those over part of the gap. It needn't be the stable one at a given Fermi level.", "definition": "The highest point of the lowest path that was found on which the guest can travel without end in at least one direction, counted from the defect's lowest form (a form is a relaxed local minimum), at a fixed charge and spin. As for diffusion in equilibrium, the path needn't pass through that form, though a guest that starts there has to get out of it first. The guest may take a host atom's site while that atom stays beside it (within 3.3 Å for the lowest form, unless the path has a lower one, and about 4.7 Å on the way, or 0.3 Å more in the larger cell). It leaves out the energy to form the defect, and any trapping at others.", "method": "Plane-wave PAW DFT in our DFT code, on the host's r²SCAN lattice, with the supercell fixed and all atoms free. Forms were relaxed from many starts and joined by climbing-image elastic bands, in r²SCAN at 420 eV, in 96 sites with one mean-value k-point. The search then went on from its low forms and hops in 288 sites with the Γ point. In all it took 190 relaxations and 179 bands in r²SCAN. r²SCAN's barrier is from single points on the deciding structures, at 520 eV with one mean-value k-point. HSE06's adds to each of those the change from r²SCAN to HSE06 in the 96-site cell, where both relaxed the forms and the bands. HSE06 had no search of its own. The barrier has no spin polarisation. Single points at 420 eV, with the searches' k-points, then tested the lowest form and the highest saddle against r²SCAN's triplet and, if that lay under 2.5 eV above, against a start with opposite spins. Warnings about magnetism can come from those. A charged cell has a uniform background, and no correction, which would nearly cancel in a barrier. There is no zero-point, thermal, spin–orbit or added dispersion term.", "known_errors": "Against measured barriers of interstitials, r²SCAN missed 13 in covalent semiconductors, mostly silicon, by 0.11 eV on average (at worst 0.75 too low); 5 of H, Li and He in TiO₂, SnO₂ and In₂O₃ by 0.42 eV on average (at worst 1.15 too low); and 10 loosely measured ones, most in nitrides, by 0.43 eV on average (at worst 1.15 too low). HSE06 did about as well. None was of a halogen or in HfO₂, ZrO₂ or Al₂O₃, and a measured barrier can include trapping or be along a harder direction. The search can miss a lower form or path. A second one, with other random starts and twice the effort, moved 3 of 97 barriers by over 0.1 eV. VASP, on the same structures, came within 0.02 eV of 18 r²SCAN barriers of closed-shell defects in hosts with a gap, on average, and 0.11 at worst.", "migration_barrier_eV": {"r2SCAN": 1.44, "HSE06": 1.65}, "r2SCAN_barrier_is_for_travel": "along [0 0 1]", "directions": {"about": "These are r²SCAN's as relaxed, and those by extent count from form A. Directions and planes are in the conventional cell, and stand for their equivalents, which together may span more dimensions than one path does. All but the lowest had a lighter search, and so are upper bounds.", "r2SCAN_barriers_by_extent_of_travel_eV": {"along [0 0 1]": 1.44, "within the (0 1 0) plane": 1.93, "in all three dimensions": 2.99}}, "path": {"about": "Structures and energies here are r²SCAN's as relaxed, before the final single points, and energies count from form A. A letter stands for all of a form's copies by symmetry, and a hop may be taken either way. Up to five of the lowest forms are listed, with those on the path. Other atoms than those named may lie well off their sites.", "forms": {"A": {"r2SCAN_energy_eV": 0.0, "is": "P between the sites. Nearest to the guest are 6 O at 1.69 to 1.75 Å."}, "B": {"r2SCAN_energy_eV": 0.1, "is": "P between the sites. Nearest to the guest are 5 O at 1.58 to 1.71 Å."}, "C": {"r2SCAN_energy_eV": 0.13, "is": "P between the sites. Nearest to the guest are 5 O at 1.61 to 1.67 Å."}, "D": {"r2SCAN_energy_eV": 0.21, "is": "P between the sites. Nearest to the guest are 4 O at 1.52 to 1.55 Å."}, "E": {"r2SCAN_energy_eV": 0.22, "is": "P between the sites. Nearest to the guest are 4 O at 1.51 to 1.54 Å."}, "F": {"r2SCAN_energy_eV": 0.26, "is": "P between the sites. Nearest to the guest are 4 O at 1.53 to 1.54 Å."}}, "hops": [{"hop": 1, "between": ["A", "B"], "largest_moves": "O by 0.9 Å", "r2SCAN_energies_along_it_eV": [0.0, 0.16, 0.38, 0.21, 0.1]}, {"hop": 2, "between": ["D", "B"], "largest_moves": "P by 0.5 Å and O by 0.5 Å", "r2SCAN_energies_along_it_eV": [0.21, 0.3, 0.39, 0.14, 0.1]}, {"hop": 3, "between": ["D", "E"], "largest_moves": "P by 1.1 Å", "r2SCAN_energies_along_it_eV": [0.21, 0.54, 1.44, 1.31, 0.64, 0.22], "is_the_highest": true}, {"hop": 4, "between": ["E", "F"], "largest_moves": "P by 1.3 Å", "r2SCAN_energies_along_it_eV": [0.22, 0.7, 1.29, 0.57, 0.26]}, {"hop": 5, "between": ["B", "F"], "largest_moves": "P by 0.5 Å and O by 0.4 Å", "r2SCAN_energies_along_it_eV": [0.1, 0.18, 0.33, 0.28, 0.26]}], "a_sequence_of_hops_that_repeats": [1, 2, 3, 4, 5, 1], "at_the_highest_saddle": "Nearest to the guest are 4 O at 1.53 to 1.67 Å and 1 O at 2.00 Å."}, "r2SCAN_as_relaxed_by_sites_in_the_supercell_eV": {"96": 1.67, "288": 1.44, "96, for the larger cell's form and saddle": 1.68}, "structures": {"about": "The cells are the host's r²SCAN ones. The atoms are those within 4.5 Å of the guest, in Å from it, as r²SCAN relaxed them. The saddle needn't lie beside the lowest form.", "space_group": "Pca2_1 (29)", "conventional_cell_ang": [[5.246, 0.0, 0.0], [0.0, 5.03, 0.0], [0.0, 0.0, 5.059]], "supercell_ang": [[10.493, 0.0, 10.118], [10.493, 0.0, -10.118], [0.0, 15.091, -10.118]], "lowest_form": ["P 0.00 0.00 0.00", "O -1.06 -0.95 0.91", "O 1.20 0.80 -0.88", "O -0.31 -1.07 -1.28", "O 0.04 1.19 1.22", "O 1.21 -0.96 0.74", "O -1.15 1.10 -0.73", "Hf -2.68 -0.18 -0.16", "Hf 0.53 2.72 -0.26", "Hf 0.79 0.00 2.73", "Hf 0.54 -2.80 -0.19", "Hf 0.86 -0.24 -2.88", "O 2.15 -1.54 -1.47", "Hf 3.15 -0.19 -0.16", "O 2.57 0.80 1.72", "O -2.87 0.88 1.59", "O -0.09 1.48 -3.43", "O -0.57 -1.28 3.54", "O -0.12 -3.46 1.59", "O -1.25 -3.49 -0.93", "O -3.26 -1.60 -1.50", "Hf -1.93 2.52 2.32", "O -0.79 3.72 1.03", "Hf -1.90 -2.56 2.33", "O -3.58 -1.55 1.10", "O 1.83 3.47 1.07", "O -0.65 3.78 -1.53", "O -1.03 1.28 3.80", "O -0.77 -1.20 -3.92", "Hf -1.87 2.50 -2.85", "Hf -1.86 -2.63 -2.77", "O 3.89 1.49 -0.93", "O 2.04 3.45 -1.49", "O 2.07 -1.48 3.44", "O -4.06 0.89 -1.05", "O 2.55 0.78 -3.45", "O -2.70 0.77 -3.44"], "highest_saddle": ["P 0.00 0.00 0.00", "O -1.41 0.53 0.30", "O 0.16 -1.33 -0.80", "O 1.12 1.07 0.21", "O 0.34 -0.87 1.39", "O -0.14 0.96 -1.75", "Hf 2.43 -0.52 0.94", "Hf -1.26 -0.68 -2.28", "Hf -0.76 2.54 0.84", "O -0.22 1.39 2.59", "O -2.32 -1.69 -0.74", "Hf -0.74 -2.98 0.77", "Hf 1.65 2.21 -1.86", "O -2.07 -1.80 1.89", "Hf -1.09 -0.37 3.22", "Hf -3.42 -0.53 0.70", "O 2.97 -1.85 -0.56", "O 2.42 0.49 -2.56", "O 0.47 -1.47 -3.24", "O 0.41 3.54 -0.57", "O 2.54 0.53 2.66", "O 3.74 0.56 -0.04", "Hf 1.60 -2.87 -1.93", "O -2.84 0.53 2.52", "O 1.03 -3.70 -0.07", "O -2.84 0.49 -2.61", "O -2.27 3.16 -0.55", "O 0.52 3.69 1.96", "Hf 1.58 2.27 3.26", "O -4.12 1.20 -0.03", "O 3.27 -1.89 2.08", "O 2.98 3.14 -0.59", "O -2.14 3.29 2.01", "O -0.04 -3.70 2.51"]}, "warnings_in_any_run_including_those_set_aside": {"cutoff_below_recommended": "The cutoff of 420 eV is below the recommended 500 eV.", "changed_orbitals": "An atom's p, d or f electrons moved to other orbitals or atoms between two SCF runs.", "lost_moment": "An atom or the cell lost its initial magnetic moment.", "neb_end_point": "The last end point is at least 0.024 eV higher than another geometry on the same side of the energy maximum, so the barrier from this end point is underestimated."}, "run_times": ["a first look at one charge, with several r²SCAN relaxations side by side, in our DFT code (97 atoms): 730 s on 16 vCPUs (AMD EPYC).", "a stretch of the search, which is many r²SCAN relaxations and elastic bands, in our DFT code, 8 runs (97 to 289 atoms): 1,549 to 6,764 s each on 16 vCPUs (AMD EPYC).", "r²SCAN single point, in our DFT code, 2 runs (97 atoms): 43 to 44 s each on 16 vCPUs (AMD EPYC).", "r²SCAN single point, at the higher cutoff and on the finer mesh, in our DFT code, 5 runs (289 atoms): 218 to 454 s each on 16 vCPUs (AMD EPYC).", "relaxations in r²SCAN and then in HSE06, in our DFT code, 3 runs (97 atoms): 138 to 173 s each on 16 vCPUs (AMD EPYC).", "elastic bands in r²SCAN and then in HSE06, with their ends' relaxations, in our DFT code, 2 runs (97 atoms): 638 to 746 s each on 16 vCPUs (AMD EPYC).", "HSE06 single point, in our DFT code (97 atoms): 97 s on 16 vCPUs (AMD EPYC).", "r²SCAN single points that test a closed shell against spin-polarised states, in our DFT code, 3 runs (97 to 289 atoms): 107 to 453 s each on 16 vCPUs (AMD EPYC)."]}